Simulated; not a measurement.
{"formula": "CsRb2Br3", "space_group": "Immm", "property": "refractive index and optical absorption", "method": {"name": "r²SCAN+rVV10 by independent particles, moved to HSE06's gap, without excitons, local fields, phonons or spin–orbit coupling", "program": "dft", "known_error": "In our tests on 54 crystals with direct gaps over 1.2 eV, it missed the refractive index measured below the gap by 3% on average, while Abbe numbers were about a quarter too high, and absorption near the edge was often only half the measured."}, "notes": ["The onsets rest on HSE06's gap, which is too narrow in such halides, and leave out excitons, which lower a real edge and so take back part of that error. In our tests on five, that gap lay from 1.5 eV under the measured edge of absorption to 0.3 above it.", "The remaining notes are on the crystal's structure and ground state.", "The gap of a halide in r²SCAN+rVV10 is typically 25 to 35% too narrow, by our tests."], "caution": "Some of these results are doubtful; see the notes after them.", "structure": {"cell": {"a": 4.913, "b": 6.996, "c": 14.832}, "sites": [["Cs", "2a", 0, 0, 0], ["Rb", "4i", 0, 0, 0.3349], ["Br", "2d", 0.5, 0, 0.5], ["Br", "4j", 0.5, 0, 0.1759]], "relaxed_in": "r²SCAN+rVV10", "starting_structure": "a calculated one from the Alexandria database"}, "values": {"refractive_index_at_long_wavelengths": 1.61, "electronic_permittivity": 2.59, "refractive_index_at_589_nm": 1.63, "birefringence_at_long_wavelengths": 0.001, "birefringence_at_589_nm": 0.002, "abbe_number": 38, "onset_of_direct_absorption_at_1_per_μm_eV": 5.53, "onset_above_band_gap_eV": 0.02, "onset_of_direct_absorption_at_10_per_μm_eV": 6.35, "direct_absorption_at_589_nm_per_μm": 0, "efficiency_of_an_ideal_solar_cell_0.5_μm_thick_by_direct_absorption_percent": 0.0}, "ground_state": {"method": "r²SCAN+rVV10", "program": "dft", "energy_above_hull_meV_per_atom": 22, "magnetic_order": "none"}, "notes_on_the_results": {"notes": ["Every transition is moved up by 0.68 eV, which makes the least direct gap 5.51 eV, as in HSE06. That is also its band gap.", "The transition across r²SCAN+rVV10's least direct gap, at Γ, is allowed: its Kane energy 2|p|²/m is 6.43 eV, as a mean over polarisations (6.1 along a, 6.5 along b and 6.7 along c). That is summed over the 3 transitions within about 0.03 eV of the lowest.", "The polarisations' onsets lie close together: their spread, from where one reaches 1 per μm to where all do, is 0.01 eV.", "Up to 13 eV, the mean ε₂, smoothed by 0.1 eV, has peaks of 3.5 at 8.2 eV and 3.7 at 10.3 eV.", "Spin–orbit coupling, which is left out, narrows the least direct gap by 0.17 eV, and may move the onsets by as much."]}, "run_times": {"this_property": ["HSE06 single point with band energies, 2 runs (6 atoms, 32 k-points): 9 s (bands at 1 k-point) and 14 s (bands at 4 k-points) on 16 vCPUs (Intel Xeon).", "r²SCAN+rVV10 single point with independent-particle optics (6 atoms, 64 k-points, 32-point k-mesh for the optics, 67 bands, k·p interpolation between the k-points): 42 s on 4 vCPUs (Intel Xeon).", "r²SCAN+rVV10 single point with independent-particle optics (6 atoms, 64 k-points, 1 k-point for the optics, 23 empty bands): 28 s on 4 vCPUs (Intel Xeon).", "Together these used 11 vCPU-minutes."]}}